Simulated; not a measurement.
{"formula": "Na2AlBr5", "space_group": "Cmcm", "property": "band gap", "method": {"name": "HSE06, without phonons or spin–orbit coupling, but for the values that name the coupling", "program": "dft"}, "notes": ["Coordinates of k are in the reciprocal axes of the conventional cell."], "structure": {"cell": {"a": 5.558, "b": 13.266, "c": 12.963}, "sites": [["Na", "8f", 0, 0.1621, 0.0743], ["Al", "4c", 0, 0.8142, 0.25], ["Br", "4c", 0, 0.3012, 0.25], ["Br", "8f", 0, 0.0585, 0.6187], ["Br", "8f", 0, 0.3184, 0.6143]], "relaxed_in": "r²SCAN+rVV10", "starting_structure": "a guess, made by putting other elements into a known structure and scaling its cell"}, "values": {"band_gap_eV": 4.11, "gap_type": "direct", "valence_top_at": "Γ", "conduction_bottom_at": "Γ", "least_direct_gap_eV": 4.11, "band_gap_with_spin_orbit_eV": 4.05}, "ground_state": {"method": "r²SCAN+rVV10", "program": "dft", "energy_above_hull_meV_per_atom": 122, "band_gap_eV": 3.55, "magnetic_order": "none"}, "notes_on_the_results": {"notes": ["The valence bands are as high at the zone-boundary point k = (0.5, 0.5, 0), to within 0.01 eV.", "The gap with spin–orbit coupling is HSE06's, less the 0.06 eV that the coupling takes from the gap in r²SCAN on this structure."], "on_the_method": {"known_error": "In our tests on ten ionic halides to which it gave 4 to 6 eV, HSE06 was 1.1 to 2.6 eV narrower than the measured band gap."}}, "run_times": {"this_property": ["HSE06 single point with band energies (16 atoms, 12 k-points, bands at 3 k-points): 20 s on 16 vCPUs (Intel Xeon).", "r²SCAN single point, 2 runs (16 atoms): 12 s (24 k-points) and 20 s (80 k-points) on 4 vCPUs (Intel Xeon).", "r²SCAN single point with band energies (16 atoms, 24 k-points, bands at 49 k-points): 11 s on 16 vCPUs (Intel Xeon).", "r²SCAN single point with band energies (16 atoms, 24 k-points, bands at 9 k-points): 14 s on 4 vCPUs (Intel Xeon).", "r²SCAN+SOC single point with band energies (16 atoms, 24 k-points, with a search for the band edges over many further k-points): 18 s on 16 vCPUs (Intel Xeon).", "Together these used 16 vCPU-minutes.", "Of these, the runs added for a study of the band edges with spin–orbit coupling (methods run: r²SCAN, r²SCAN+SOC) used 11 vCPU-minutes.", "A calculation may also rest on runs that weren't added for it."]}}